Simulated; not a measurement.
{"formula": "Cs2AgCl3", "space_group": "Pnma", "property": "effective masses", "method": {"name": "r²SCAN+rVV10 without spin–orbit coupling or phonons, as the bare bands' conductivity masses, averaged over each edge's carriers at 300 K", "program": "The DFT code and BoltzTraP2 26.3.1", "known_error": "We have no test on bands as narrow as its holes', whose masses depend strongly on the functional, and whose real carriers often hop as small polarons, while in our tests the electrons' masses of 12 semiconductors were 8% off HSE06's."}, "notes": ["A carrier's mass is the harmonic mean over directions.", "The distance to the next band is the least at one k-point, among the states within 0.1 eV of the edge.", "The remaining notes are on the crystal's structure and ground state.", "r²SCAN+rVV10 puts Cu's and Ag's filled d levels too high, so such a compound's gap is typically 1 to 2 eV too narrow, and can close."], "structure": {"cell": {"a": 13.087, "b": 4.513, "c": 13.685}, "sites": [["Cs", "4c", 0.0127, 0.25, 0.173], ["Cs", "4c", 0.1732, 0.25, 0.5188], ["Ag", "4c", 0.2544, 0.25, 0.8005], ["Cl", "4c", 0.137, 0.25, 0.951], ["Cl", "4c", 0.2765, 0.25, 0.2106], ["Cl", "4c", 0.4421, 0.25, 0.8595]], "relaxed_in": "r²SCAN+rVV10", "starting_structure": "a measured one from the Crystallography Open Database"}, "values": {"electron_mass_mₑ": 0.48, "electron_masses_by_direction_mₑ": {"along b": 0.38, "along c": 0.52, "along a": 0.56}, "electron_density_of_states_mass_mₑ": 0.47, "effective_density_of_conduction_states_at_300_K_per_cm3": 8.1e+18, "conduction_bottom_at": "Γ", "distance_to_the_next_conduction_band_eV": 0.5, "hole_mass_mₑ": 6.3, "hole_masses_by_direction_mₑ": {"along b": 2.9, "along c": 11, "along a": 28}, "hole_density_of_states_mass_mₑ": 6.0, "effective_density_of_valence_states_at_300_K_per_cm3": 3.7e+20, "valence_top_at": "Γ", "distance_to_the_next_valence_band_eV": 0.0}, "ground_state": {"method": "r²SCAN+rVV10", "program": "dft", "energy_above_hull_meV_per_atom": 6, "magnetic_order": "none"}, "run_times": {"this_property": ["r²SCAN+rVV10 single point with band energies, 6 runs (24 atoms, 12 k-points): from 15 s (bands at 24 k-points) to 1.9 min (bands at 320 k-points) on 16 vCPUs (AMD EPYC), summing to 4.8 min.", "BoltzTraP2, band interpolation and Boltzmann transport (24 atoms, 14 bands, 274 irreducible k-points): 16 s on 4 vCPUs (AMD EPYC).", "Together these used 78 vCPU-minutes."]}}